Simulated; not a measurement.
{"formula": "K2FePu3O12", "space_group": "C2/m", "property": "relaxed structure and formation energy", "method": {"name": "r²SCAN+U (U = 2.5 eV on Fe and 1 eV on Pu)", "program": "dft", "known_error": "On 18 oxides and halides of Np and Pu in our tests, each left out of the fit of its elements' energies, it missed measured formation enthalpies by 0.04 eV per atom on average, but, partly against estimated enthalpies, it put some halides 0.05 to 0.27 too low."}, "notes": ["A learned potential took the relaxation's first steps, and DFT finished it. No distortion of lower symmetry was looked for, except any that an order of spins or orbitals brings, so the crystal may be unstable against one.", "The values with spin–orbit coupling rest on a further run, with no atom moved and the spins started along c. All the others leave it out.", "The hull is built from a list of measured and predicted phases of these elements, in the same method. Most of those were relaxed by a learned potential and then loosely by DFT, which in a few left the potential's cell as it was.", "The energies of the metals with a U, and of O₂, F₂ and Cl₂, each have a shift that is fitted to measured formation enthalpies.", "The density takes Pu's mass number as 244.", "A label such as Pu1 counts that element's sites, in the structure's order.", "The formation energy is relative to bcc K, Fe's fitted energy, Pu's fitted energy and O₂'s fitted energy.", "Our list of phases has no other structure of this formula, so none was compared.", "The moments on plutonium are the spins alone, without the orbital moment, which opposes the spin and is usually as large or larger. The real moments on plutonium, and their order, may be quite different, or they may vanish.", "Plutonium has no stable isotope, so this crystal is radioactive.", "The formation energy isn't corrected for spin–orbit coupling.", "In our tests on oxides, the gap in r²SCAN with a U missed measured ones by 0.5 eV on average, and was about as often too wide as too narrow.", "With spin–orbit coupling a gap in r²SCAN+U is usually too narrow, so it needn't be nearer the real one than the gap without.", "r²SCAN+U can choose the wrong magnetic order, or give one to a crystal that really has none.", "With a U, an order of the d orbitals can distort a crystal far more than it really does."], "caution": "Some of these results are doubtful; see the notes after them.", "values": {"formation_energy_eV_per_atom": -2.343, "energy_above_hull_meV_per_atom": 83, "band_gap_eV": 1.32, "gap_is_direct": true, "least_direct_gap_eV": 1.32, "density_g_per_cm3": 6.23, "volume_Å3_per_atom": 15.66, "magnetic_order": "ferromagnetic", "kind_of_order_is_decided_in_this_method": true, "net_moment_μB_per_formula_unit": 10.0, "band_gap_with_spin_orbit_eV": 1.14, "dimensions_of_bonding": 3, "is_polar": false, "nearest_neighbours_Å": {"Pu–O": 1.85, "Fe–O": 1.97, "K–O": 2.82}, "neighbours": {"K": "10 O at 2.82 to 3.53 Å [2 more O at 3.98 Å]", "Fe": "6 O (4 at 1.97 and 2 at 2.09 Å) [FeO₆ octahedron, angles 84 to 96°]", "Pu1": "8 O (2 at 1.86, 2 at 2.35 and 4 at 2.62 Å, the nearest two 180° apart)", "Pu2": "6 O (2 at 1.85, 2 at 1.97 and 2 at 2.19 Å) [PuO₆ octahedron, uneven bonds, angles 81 to 99°]", "O1": "1 Pu at 1.86 Å, 1 Fe at 2.09 Å and 1 K at 2.82 Å", "O2": "3 Pu (2 at 2.19 and 1 at 2.35 Å) and 1 K at 3.34 Å", "O3": "2 Pu at 1.85 and 2.62 Å and 2 K at 2.87 and 2.94 Å", "O4": "1 Fe at 1.97 Å, 1 Pu at 1.97 Å and 2 K at 3.12 and 3.53 Å"}, "shortest_distances_of_other_pairs_Å": {"Pu–Pu": 3.62, "Fe–Pu": 3.65, "K–Fe": 3.82}, "lowest_mixture_of_other_formulas": [{"formula": "K2Pu2O7", "space_group": "P-1", "share_of_atoms": 0.611, "formation_energy_eV_per_atom": -2.598, "structure_is_by_analogy": true}, {"formula": "PuO2", "space_group": "Fm-3m", "share_of_atoms": 0.167, "formation_energy_eV_per_atom": -3.613, "structure_is_from": "the Materials Project"}, {"formula": "Fe2O3", "space_group": "R-3c", "share_of_atoms": 0.139, "formation_energy_eV_per_atom": -1.703, "structure_is_from": "the Materials Project"}, {"formula": "O2", "share_of_atoms": 0.083}], "energy_above_that_mixture_meV_per_atom": 83}, "structure": {"cell": {"a": 12.177, "b": 7.851, "c": 7.324, "beta": 126.37}, "sites": [["K", "4i", 0.3594, 0, 0.1515], ["Fe", "2a", 0, 0, 0], ["Pu", "2c", 0, 0, 0.5], ["Pu", "4f", 0.25, 0.25, 0.5], ["O", "4i", 0.0756, 0, 0.808], ["O", "4i", 0.2222, 0, 0.5987], ["O", "8j", 0.0911, 0.2941, 0.4713], ["O", "8j", 0.1402, 0.1748, 0.1812]], "relaxed_in": "r²SCAN+U (U = 2.5 eV on Fe and 1 eV on Pu)", "before_relaxation": {"source": "a calculated one from the Alexandria database", "space_group": "R-3m", "cell": {"a": 7.84, "c": 17.648}, "sites": [["K", "6c", 0, 0, 0.3562], ["Fe", "3a", 0, 0, 0], ["Pu", "9d", 0.5, 0, 0.5], ["O", "18h", 0.1234, 0.8766, 0.9377], ["O", "18h", 0.1263, 0.8737, 0.1961]]}}, "notes_on_the_results": {"notes": ["The crystal's relaxation moved far from the starting structure.", "The crystal's relaxation began in space group R-3m with 18 atoms in the primitive cell, and didn't keep that symmetry.", "Through its 6 O, Fe shares corners with 6 Pu. Through its 8 O, Pu1 shares edges with 4 Pu, and corners with 2 Fe. Through its 6 O, Pu2 shares edges with 2 Pu, and corners with 2 Fe and 2 Pu (Pu–O–Pu 128°). That count leaves out K.", "Occupations of the d and f shells' natural orbitals, out of 1 for each spin, with U = 2.5 eV on Fe and 1 eV on Pu: Fe, majority 0.99 × 3, 0.98, 0.97 and minority 0.29, 0.22, 0.11, 0.09 × 2; Pu2, majority 0.99, 0.62, 0.56, 0.34, 0.26, 0.25, 0.21 and minority 0.53, 0.35, 0.24, 0.21, 0.19, 0.17, 0.00; Pu1, majority 0.99 × 2, 0.98, 0.62, 0.25, 0.24, 0.11 and minority 0.37, 0.16, 0.15, 0.08, 0.02 × 2, 0.01. These 5f orbitals are found without spin–orbit coupling, which would mix them, so the real states are combinations of them.", "The electrons with a U may settle in several states, and this is the lowest that a search found in this cell. The orbitals with a U have less symmetry than the starting structure, and the atoms were free to follow.", "The band gap is direct, at the zone-boundary point k = (0, 0, 0.5). Both edges of the gap belong to the majority spin. Here k is in the reciprocal axes of the conventional cell."]}, "run_times": {"relaxation_and_ground_state": ["The learned potential PET-OMat, first guess at the structure, which DFT may not use (18 atoms): 9 s on 4 vCPUs (Intel Xeon).", "r²SCAN+U single point, 15 runs (18 atoms): from 33 s (24 k-points, spin-polarised, light settings) to 3.7 min (98 k-points, spin-polarised, light settings) on 4 vCPUs (Intel Xeon), summing to 21 min.", "r²SCAN+U single point, 32 runs (spin-polarised): from 25 s (18 atoms, 36 k-points, light settings) to 6.8 min (18 atoms, 108 k-points, light settings) on 16 vCPUs, summing to 63 min.", "r²SCAN+U single point (72 atoms, 48 k-points, spin-polarised): 21 min on 32 vCPUs (Intel Xeon).", "r²SCAN+U search for the lowest filling of the orbitals, 3 runs (18 atoms, 2×2×2 k-mesh, spin-polarised, light settings): 30 s to 14 min each on 4 vCPUs (Intel Xeon), summing to 17 min.", "r²SCAN+U relaxation, 5 runs (spin-polarised): from 49 s (18 atoms, 36 k-points, 2 steps) to 44 min (72 atoms, 16 k-points, 7 steps) on 16 vCPUs (Intel Xeon), summing to 72 min.", "r²SCAN+U single point with band energies, 4 runs (18 atoms, spin-polarised): from 21 s (24 k-points, bands at 13 k-points) to 1.7 min (192 k-points, bands at 20 k-points) on 16 vCPUs (Intel Xeon), summing to 4.2 min.", "r²SCAN+U+SOC single point with band energies, 2 runs (18 atoms, 24 k-points): 3.1 min (bands at 13 k-points) and 8.2 min (with a search for the band edges over many further k-points) on 16 vCPUs.", "Together these used 54 vCPU-hours."]}}